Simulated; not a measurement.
{"material": "amorphous Zr₅₄Y₃₂Hf₁₄ oxide", "family": "amorphous high-κ oxides", "design": {"base": "Zr", "second": "Hf", "second_percent": 14, "third": "Y", "third_percent": 32, "fourth": null, "fourth_percent": 0, "nitrogen": 0}, "nominal_atomic_percent": {"Hf": 4.93, "O": 64.79, "Y": 11.27, "Zr": 19.01}, "method": "One cell of this glass, which learned potentials quenched from the melt and DFT then relaxed. One cell's values scatter about the glass's. Springs kept the hot anions from pairing. So fast a quench leaves more disorder than a real glass has, and the composition may really crystallise or unmix. VASP then calculated the cells in r²SCAN+rVV10 at one k-point, without spin. A cell counts as relaxed if no force is over 0.15 eV/Å. A learned potential proposes how the ions follow a strain or a field, and directions in which it slides are pinned. That can leave one cell's modulus a fifth too high. The moduli are Voigt's averages, an upper bound. Neighbours are counted within 1.32 times the cation's usual distance to its three nearest anions, and their means are over the cations. The mean bond length averages each kind of bond's median. The formation energy is from the elements' crystals and molecules, whose runs had their own cutoff and k-meshes, with no correction. The electrons' responses are plain r²SCAN's. The spectrum is of independent electrons on a finer mesh, with the empty bands raised by HSE06's shift. Tauc's line is fitted where α is 30,000 to 200,000 per cm, and no gap is given where it ends well below the cells' lowest transitions. The index is at 633 nm, from ε∞ in a finite field, with that spectrum's dispersion.", "check_against_measurements": {"summary": "Against measurements on dense films and bulk glasses of oxides and oxynitrides, this method's mean error, and its root-mean-square error in a change, were: density 1% low and 5% (45 cases); Young's modulus 18% low and 21% (29 cases); index 1% high and 3% (34 cases); dielectric constant κ 3% low and 37% (76 cases); Tauc gap 13% low and 23% (31 cases, and 1 with no value). Over amorphous materials of all sorts, they were 1% high and 2% for 50 bond lengths, and 1% high and 13% for 53 coordination numbers. No formation energy or thermal conductivity was compared.", "properties": {"density": {"bar": "met", "least_change_taken_as_resolved": "12%"}, "Young's modulus": {"bar": "missed, with an error in a change of 21% (23% among films), against a bar of 11% and 64% for predicting no change", "least_change_taken_as_resolved": "26%"}, "refractive index": {"bar": "missed, with an error in a change of 4.1% among films, against a bar of 3.5% and 19% for predicting no change", "least_change_taken_as_resolved": "7%"}, "dielectric constant κ": {"bar": "missed, with an error in a change of 37% (45% among films), against a bar of 15% and 90% for predicting no change", "least_change_taken_as_resolved": "57%"}, "Tauc gap": {"bar": "missed, with an error in a change of 23%, against a bar of 9% and 39% for predicting no change", "least_change_taken_as_resolved": "26%"}, "mean bond length": {"bar": "missed, with an error in a change of 2.7% among films, against a bar of 2% and 22% for predicting no change", "least_change_taken_as_resolved": "4%"}, "mean coordination number": {"bar": "missed, with an error in a change of 13% (15% among films), against a bar of 10% and 69% for predicting no change", "least_change_taken_as_resolved": "17%"}}}, "known_limit": "In the comparison with measurements, five of nine films with much La or Zr had a calculated κ of 1.6 to 1.8 times the measured one, though two of LaLuO₃ had a third too little. So a rise in κ that comes from adding either may not be real.", "atoms_in_the_cell": {"Hf": 5, "O": 66, "Y": 12, "Zr": 19}, "density_g_per_cm3": 6.296, "youngs_modulus_gpa": 138.788, "mean_coordination": 6.833, "mean_bond_length_angstrom": 2.204, "formation_energy_ev_per_atom": -3.752, "static_dielectric_constant": 31.314, "refractive_index": 2.172, "tauc_gap_ev": 4.91, "bulk_modulus_gpa": 134.333, "shear_modulus_gpa": 52.262, "electronic_dielectric_constant": 4.562, "hse06_gap_between_levels_at_gamma_ev": 4.745, "failures": [], "structure_from_the_learned_potential": {"cubic_cell_side_angstrom": 10.804, "positions_angstrom": {"Hf": [[10.114, 1.355, 0.927], [10.032, 3.541, 7.546], [6.047, 6.645, 9.597], [0.208, 4.146, 4.161], [2.12, 9.845, 6.813]], "O": [[6.511, 8.229, 5.444], [6.881, 10.443, 2.126], [9.628, 1.634, 6.55], [2.677, 10.028, 8.844], [5.91, 5.884, 7.452], [5.454, 5.843, 4.403], [8.259, 4.103, 6.707], [6.013, 2.261, 7.168], [4.435, 1.654, 3.529], [2.857, 7.462, 4.036], [2.111, 5.273, 0.292], [6.451, 3.65, 9.293], [10.246, 5.017, 8.92], [4.178, 7.819, 9.918], [1.029, 2.45, 0.198], [4.116, 3.104, 5.835], [0.753, 7.537, 9.658], [0.254, 8.228, 3.024], [0.62, 4.297, 6.25], [4.51, 5.251, 9.556], [6.585, 3.134, 4.604], [5.062, 9.961, 6.911], [8.05, 6.405, 9.178], [6.612, 0.381, 5.111], [5.124, 0.835, 9.2], [5.286, 9.979, 0.195], [0.49, 7.424, 6.983], [0.359, 3.034, 2.421], [6.469, 8.607, 8.932], [2.866, 0.913, 6.669], [9.107, 1.076, 2.605], [1.015, 9.823, 4.994], [8.217, 5.294, 2.818], [2.395, 4.872, 4.261], [0.263, 0.156, 10.236], [2.961, 5.061, 7.313], [4.442, 6.294, 1.626], [9.346, 3.017, 4.419], [8.682, 7.464, 6.723], [9.659, 5.709, 0.544], [5.917, 4.183, 2.399], [0.574, 5.483, 2.412], [6.375, 2.105, 0.731], [3.67, 1.778, 0.662], [8.886, 9.931, 4.992], [0.802, 2.25, 8.107], [0.292, 10.227, 7.402], [3.57, 10.175, 2.12], [3.408, 2.911, 8.507], [3.177, 7.978, 6.733], [9.153, 9.172, 8.895], [9.189, 3.204, 0.722], [1.377, 2.291, 4.723], [6.749, 5.294, 0.344], [8.884, 2.684, 8.999], [5.412, 8.317, 3.135], [3.386, 3.946, 2.275], [10.25, 6.055, 4.545], [8.091, 7.715, 3.336], [7.813, 0.524, 7.877], [6.428, 7.665, 0.735], [9.434, 8.378, 0.938], [8.527, 0.605, 10.485], [2.366, 7.992, 1.468], [0.896, 0.129, 2.271], [3.613, 9.982, 4.79]], "Y": [[2.302, 1.948, 2.441], [2.605, 6.37, 9.249], [1.933, 6.269, 5.88], [10.184, 8.184, 5.197], [10.371, 0.866, 4.426], [0.601, 8.993, 0.378], [4.839, 3.887, 0.482], [7.884, 3.093, 2.665], [7.437, 9.338, 7.091], [2.382, 1.381, 9.611], [7.732, 9.335, 0.036], [7.371, 5.941, 5.789]], "Zr": [[7.664, 2.181, 6.03], [6.446, 6.272, 2.381], [4.931, 4.059, 7.8], [4.701, 0.956, 5.616], [2.016, 9.335, 3.265], [9.845, 0.444, 8.505], [4.538, 8.22, 5.166], [0.378, 4.324, 0.707], [4.676, 3.923, 3.982], [9.676, 6.792, 2.333], [2.191, 2.947, 6.678], [5.182, 0.71, 1.613], [7.244, 9.509, 3.809], [8.38, 4.571, 10.078], [9.891, 7.264, 8.494], [2.603, 5.945, 2.418], [4.68, 9.729, 8.927], [6.914, 1.689, 9.392], [4.429, 8.422, 1.239]]}}, "structure_relaxed_by_dft": {"cubic_cell_side_angstrom": 10.779, "positions_angstrom": {"Hf": [[10.097, 1.335, 0.988], [10.024, 3.534, 7.554], [6.045, 6.613, 9.554], [0.222, 4.104, 4.152], [1.986, 9.686, 6.853]], "O": [[6.522, 8.25, 5.396], [6.856, 10.403, 2.081], [9.549, 1.681, 6.559], [2.647, 9.932, 8.835], [5.904, 5.866, 7.415], [5.328, 5.931, 4.405], [8.28, 4.15, 6.765], [6.041, 2.287, 7.221], [4.452, 1.694, 3.482], [2.815, 7.423, 4.0], [2.098, 5.266, 0.27], [6.442, 3.663, 9.286], [10.275, 4.974, 8.968], [4.185, 7.786, 9.872], [1.031, 2.424, 0.211], [4.109, 3.002, 5.823], [0.758, 7.482, 9.612], [0.278, 8.202, 2.978], [0.629, 4.267, 6.251], [4.498, 5.232, 9.525], [6.599, 3.466, 4.718], [5.146, 9.998, 6.893], [8.05, 6.378, 9.171], [6.611, 0.557, 4.986], [5.051, 0.848, 9.181], [5.295, 9.954, 0.151], [0.574, 7.635, 6.945], [0.34, 2.994, 2.412], [6.457, 8.562, 8.89], [2.793, 0.812, 6.658], [9.068, 1.061, 2.662], [1.023, 9.791, 4.97], [8.174, 5.329, 2.893], [2.445, 4.834, 4.268], [0.263, 0.15, 10.231], [2.957, 5.03, 7.266], [4.422, 6.273, 1.58], [9.307, 3.039, 4.42], [8.698, 7.366, 6.686], [9.602, 5.685, 0.571], [5.862, 4.189, 2.428], [0.572, 5.437, 2.405], [6.362, 2.129, 0.738], [3.666, 1.787, 0.643], [8.845, 9.934, 5.049], [0.786, 2.216, 8.107], [0.21, 10.29, 7.364], [3.561, 10.164, 2.072], [3.391, 2.891, 8.483], [3.231, 7.921, 6.711], [9.15, 9.103, 8.885], [9.155, 3.19, 0.761], [1.365, 2.281, 4.714], [6.729, 5.269, 0.371], [8.86, 2.663, 9.007], [5.427, 8.282, 3.073], [3.338, 3.947, 2.249], [10.355, 6.037, 4.584], [8.157, 7.776, 3.355], [7.771, 0.469, 7.922], [6.427, 7.639, 0.71], [9.428, 8.356, 0.915], [8.513, 0.604, 10.496], [2.371, 7.974, 1.438], [0.884, 0.127, 2.259], [3.676, 9.902, 4.721]], "Y": [[2.297, 1.937, 2.403], [2.612, 6.34, 9.195], [1.89, 6.251, 5.848], [10.133, 8.172, 5.13], [10.338, 0.862, 4.491], [0.622, 8.961, 0.339], [4.799, 3.884, 0.492], [7.834, 3.114, 2.676], [7.481, 9.278, 7.081], [2.387, 1.343, 9.586], [7.716, 9.309, 0.022], [7.36, 5.835, 5.701]], "Zr": [[7.608, 2.246, 6.002], [6.4, 6.275, 2.36], [4.919, 4.05, 7.776], [4.626, 0.83, 5.596], [2.026, 9.315, 3.238], [9.791, 0.505, 8.538], [4.556, 8.071, 5.102], [0.372, 4.306, 0.675], [4.596, 3.943, 4.009], [9.66, 6.789, 2.309], [2.19, 2.89, 6.675], [5.176, 0.719, 1.603], [7.239, 9.537, 3.801], [8.346, 4.534, 10.072], [9.865, 7.234, 8.465], [2.582, 5.935, 2.384], [4.68, 9.697, 8.874], [6.861, 1.686, 9.367], [4.431, 8.407, 1.19]]}}, "run_times": ["melt and quench on the learned potential PET-MAD-S 1.6 (with VASP's single points, to correct its pressure), 6 runs (97 to 102 atoms): 4,408 to 6,354 s each on 4 vCPUs (Intel Xeon).", "r²SCAN+rVV10 relaxation in VASP, 6 runs (97 to 102 atoms): 317 to 884 s each on 16 vCPUs (AMD EPYC, Intel Xeon).", "r²SCAN response to a field in VASP, 4 runs (97 to 102 atoms): 1,753 to 2,765 s each on 16 vCPUs (AMD EPYC).", "r²SCAN+rVV10 force constants in VASP, 4 runs (97 to 102 atoms): 648 to 964 s each on 16 vCPUs (AMD EPYC).", "r²SCAN+rVV10 elastic constants in VASP, 6 runs (97 to 102 atoms): 787 to 1,840 s each on 16 vCPUs (AMD EPYC).", "HSE06 levels in VASP, 4 runs (97 to 102 atoms): 309 to 477 s each on 16 vCPUs (AMD EPYC).", "r²SCAN optical spectrum in VASP, 4 runs (97 to 102 atoms): 639 to 1,169 s each on 16 vCPUs (AMD EPYC, Intel Xeon)."]}